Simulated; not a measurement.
{"formula": "YB6", "space_group": "Pm-3m", "property": "phonon-limited electrical resistivity", "method": {"name": "An attempt at harmonic phonons and their coupling to the electrons by linear response in r²SCAN, without spin–orbit coupling, and then at the Boltzmann equation, whose result our own script scales to the converged plasma energy", "program": "dft", "known_error": "In our tests, several metals that have been made had an imaginary phonon in PBEsol, and of the 48 that didn't, three had one in r²SCAN."}, "notes": ["The DFT code relaxed the crystal again in r²SCAN, where its volume is the same. Linear response gave its harmonic phonons and their coupling to the electrons, on a mesh that stands for a supercell 12 Å wide. The electrons' smearing of 0.4 eV, with which the phonons were calculated, can hide a weak charge-density wave. For the sums over the Fermi surface, the phonons and their coupling were interpolated onto a much denser mesh."], "caution": "Some of these results are doubtful; see the notes after them.", "structure": {"cell": {"a": 4.089}, "sites": [["Y", "1a", 0, 0, 0], ["B", "6f", 0.1989, 0.5, 0.5]], "relaxed_in": "r²SCAN", "starting_structure": "a calculated one from the Materials Project"}, "values": {"resistivity_300K_microohm_cm": null}, "measured": ["The measured resistivity is 28.4 μΩ cm, with the residual resistivity subtracted, at 300 K, by a four-lead measurement, on a single crystal (Lortz et al., arXiv:cond-mat/0510572, 2005).", "A measured resistivity includes scattering by defects, and in a magnet by spins."], "ground_state": {"method": "r²SCAN", "program": "dft", "energy_above_hull_meV_per_atom": 13, "magnetic_order": "none"}, "notes_on_the_results": {"notes": ["No value is given. In r²SCAN it has an imaginary harmonic phonon, of 5.3i meV at q = (0.5, 0, 0) in the reciprocal axes of the cell that is given. The crystal may distort, or be held by its atoms' own motion, or the functional may be wrong. In that phonon, Y has 100% of the atoms' mean square displacement. Of the mean square motion between Y and its nearest neighbours (B), 33% is along the bonds and the rest across them. The run stops at the first phonon past about 2.5i meV, so any that it hadn't reached may be more strongly imaginary. There were 2 runs, in which the phonons' mesh, the k-points and the Fermi surface's mesh stood for supercells of the following widths. At 12, 37 and 98 Å, the softest phonons depended much on their interpolation, and λ was 1.78. At 14, 42 and 113 Å, a calculated phonon was imaginary, at 5.3i meV. The last run that gave numbers is the one at 12, 37 and 98 Å.", "The run's numbers follow all the same. They may be far off.", "By the Boltzmann equation, phonons give a perfect crystal 71.8 μΩ cm at 300 K.", "Carriers, in r²SCAN: a plasma energy of 5.87 eV, 0.11 states per eV per atom at the Fermi level, and a root mean square speed of 1.07 × 10⁶ m/s.", "Scattering: λ = 1.78, and λ_tr = 2.29 with each collision counted by how much it turns the current. Half of λ_tr comes from phonons under 5.0 meV. The lifetime, by Drude's formula, is 1.98 fs.", "In μΩ cm, the resistivity is 1207 λ_tr over the square of the plasma energy in eV, times 0.97 for how fully 300 K excites the phonons, and times 0.92 for the rest: the current favours the states that scatter least, and the bands change within kT of the Fermi level. With only the temperature and the phonons' excitation changed, as in Ziman's formula, it rises by 0.345% per K at 300 K, and falls to 17 μΩ cm at 77 K, where that formula errs high. Half of the resistivity at 77 K comes from phonons under 4.6 meV.", "The mean free path, weighted by the current, is 2.40 nm. That is so short that a real crystal's resistivity would begin to saturate, below this value. A square wire 8 nm wide along an edge of the cubic cell would have 93.9 μΩ cm, if its walls scatter every electron diffusely. That isn't converged, so it isn't among the values.", "By Drude's formula, the resistivity is scaled from the plasma energy on the Fermi surface's mesh to the converged one. The mean free path isn't scaled, and its change with the mesh isn't given. With an eighth of the points on the mesh for the Fermi surface, the resistivity comes out 10% higher, and the wire's differs by 25%. That is usually mostly the coarser mesh's own error, and no error bar. The full mesh's density of states is within 3% of the converged one. These numbers are from the run at 12, 37 and 98 Å. The phonons were calculated directly at none of the wavevectors that would double the primitive cell, so an instability there could be missed. Correcting the interpolated phonons on a finer mesh of k-points moves λ by 54%, so it is rougher than usual.", "Its λ is over 1.3, and one so large is often overstated. In our test, three compounds with one got about two to four times the λ that measurements give. The resistivity rises with λ."]}, "run_times": {"this_property": ["r²SCAN single point, 2 runs (7 atoms): 5 s (128 k-points) and 6 s (1,372 k-points) on 4 vCPUs (AMD EPYC).", "r²SCAN relaxation (7 atoms, 9×9×9 k-mesh, 4 steps): 5 s on 4 vCPUs (AMD EPYC).", "r²SCAN DFPT electron–phonon coupling with its ground state, Boltzmann resistivity and Eliashberg equations (7 atoms, 9×9×9 k-mesh, 3×3×3 q-mesh, 24×24×24 fine k- and q-mesh): 8.8 min on 16 vCPUs (AMD EPYC).", "r²SCAN DFPT electron–phonon coupling with its ground state, Boltzmann resistivity and Eliashberg equations, stopped early after an imaginary phonon (7 atoms, 864 k-points, 32-point q-mesh): 85 s on 16 vCPUs (AMD EPYC).", "Together these used 2.7 vCPU-hours."]}}